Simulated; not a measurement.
{"formula": "TlGaO2", "space_group": "Ima2", "property": "band gap", "method": {"name": "HSE06, without phonons or spin–orbit coupling, but for the values that name the coupling", "program": "dft", "known_error": "In our tests on 56 compounds of Tl, Pb or Bi, HSE06 without spin–orbit coupling missed the measured gap by 0.5 eV on average, and was usually too wide."}, "notes": ["HSE06's band edges were sought on its k-mesh, at points where the ground state's bands lie at or near their edges, and where its own levels pointed to a narrower gap. So a place that symmetry doesn't fix is usually taken from those bands, and is only rough.", "The change that spin–orbit coupling makes to the gap is from HSE06 made self-consistent with it.", "In our tests on 16 gaps under 4 eV, HSE06 with the coupling was 0.2 eV narrower than measured on average, and it can be 1 eV narrower in an ionic crystal.", "Coordinates of k are in the reciprocal axes of the conventional cell."], "values": {"band_gap_eV": 3.26, "gap_type": "indirect", "valence_top_at": "near k = (0.5, 0, 0)", "conduction_bottom_at": "near k = (0.5, 0.5, 0.17)", "least_direct_gap_eV": 3.39, "least_direct_gap_at": "near k = (0.5, 0.5, 0.17)", "band_gap_with_spin_orbit_eV": 3.06, "least_direct_gap_with_spin_orbit_eV": 3.19}, "structure": {"cell": {"a": 5.782, "b": 8.067, "c": 5.386}, "sites": [["Tl", "4b", 0.25, 0.1263, 0], ["Ga", "4b", 0.25, 0.6267, 0.0222], ["O", "4a", 0, 0, 0.6264], ["O", "4b", 0.25, 0.6714, 0.6872]], "relaxed_in": "r²SCAN", "starting_structure": "a calculated one from the Open Quantum Materials Database"}, "ground_state": {"method": "r²SCAN", "program": "dft", "energy_above_hull_meV_per_atom": 0, "band_gap_eV": 2.76, "band_gap_with_spin_orbit_eV": 2.55, "magnetic_order": "none"}, "run_times": {"this_property": ["HSE06 single point with band energies, 2 runs (8 atoms): 6 s (3×3×3 k-mesh, bands at 4 k-points) and 28 s (75 k-points, bands at 7 k-points) on 16 vCPUs.", "HSE06+SOC single point with band energies (8 atoms, 3×3×3 k-mesh, bands at 4 k-points): 49 s on 16 vCPUs (Intel Xeon 6975P-C).", "Together these used 22 vCPU-minutes."]}}